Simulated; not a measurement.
{"formula": "VNiIrGa", "space_group": "I-4m2", "property": "relaxed structure and formation energy", "method": {"name": "r²SCAN", "program": "dft", "known_error": "On magnetic metals in our tests, it missed measured formation enthalpies by 0.08 eV per atom and volumes by 2% on average. Its competing phases and elements may have used any of our builds. Put on one zero, their energies agreed within 0.13 meV per atom in nine of ten, but about one magnetic run in fifty ended in another state."}, "notes": ["A learned potential took the relaxation's first steps, and DFT finished it. No distortion of lower symmetry was looked for, except any that an order of spins or orbitals brings, so the crystal may be unstable against one.", "The values with spin–orbit coupling rest on a further run, with no atom moved and the spins started along c. All the others leave it out.", "The hull is built from a list of measured and predicted phases of these elements, in the same method. Most of those were relaxed by a learned potential and then loosely by DFT, which in a few left the potential's cell as it was.", "In our tests the cohesive energies of 22 transition metals missed by 0.4 eV per atom on average, and a compound carries its elements' errors in proportion.", "The states at the Fermi level are averaged over about 0.1 eV.", "Our list of phases has no other structure of this formula, so none was compared.", "r²SCAN can give a metal moments that are too large, or that the real one lacks, and can choose the wrong order."], "structure": {"cell": {"a": 3.834, "c": 7.029}, "sites": [["V", "2a", 0, 0, 0], ["Ni", "2c", 0, 0.5, 0.25], ["Ir", "2d", 0, 0.5, 0.75], ["Ga", "2b", 0, 0, 0.5]], "relaxed_in": "r²SCAN", "before_relaxation": {"source": "a calculated one from the Alexandria database", "space_group": "I-4m2", "cell": {"a": 3.857, "c": 7.131}, "sites": [["V", "2a", 0, 0, 0], ["Ni", "2c", 0, 0.5, 0.25], ["Ir", "2d", 0, 0.5, 0.75], ["Ga", "2b", 0, 0, 0.5]]}}, "values": {"formation_energy_eV_per_atom": -0.476, "energy_above_hull_meV_per_atom": 28, "cohesive_energy_eV_per_atom": 5.3, "band_gap_eV": 0.0, "states_at_fermi_level_per_eV_per_atom": 0.29, "unenhanced_sommerfeld_coefficient_mJ_per_K2_per_mol_of_atoms": 0.68, "density_g_per_cm3": 11.95, "volume_Å3_per_atom": 12.91, "magnetic_order": "ferromagnetic", "kind_of_order_is_decided_in_this_method": true, "net_moment_μB_per_formula_unit": 0.99, "formation_energy_with_spin_orbit_eV_per_atom": -0.471, "band_gap_with_spin_orbit_eV": 0.0, "states_at_fermi_level_with_spin_orbit_per_eV_per_atom": 0.29, "dimensions_of_bonding": 3, "is_polar": false, "nearest_neighbours_Å": {"Ni–Ga": 2.6, "V–Ir": 2.6, "V–Ni": 2.6}, "neighbours": {"V": "4 Ni at 2.60 Å, 4 Ir at 2.60 Å and 4 Ga at 2.71 Å [cuboctahedron]", "Ni": "4 V at 2.60 Å, 4 Ga at 2.60 Å and 4 Ir at 2.71 Å [cuboctahedron]", "Ir": "4 V at 2.60 Å, 4 Ga at 2.60 Å and 4 Ni at 2.71 Å [cuboctahedron]", "Ga": "4 Ni at 2.60 Å, 4 Ir at 2.60 Å and 4 V at 2.71 Å [cuboctahedron]"}, "shortest_distances_of_other_pairs_Å": {"V–V": 3.83, "Ni–Ni": 3.83, "Ir–Ir": 3.83, "Ga–Ga": 3.83}, "lowest_mixture_of_other_formulas": [{"formula": "NiGa", "space_group": "P6/mmm", "share_of_atoms": 0.5, "formation_energy_eV_per_atom": -0.402, "structure_is_by_analogy": true}, {"formula": "VIr", "space_group": "Cmmm", "share_of_atoms": 0.5, "formation_energy_eV_per_atom": -0.605, "structure_is_from": "the Materials Project"}], "energy_above_that_mixture_meV_per_atom": 28}, "notes_on_the_results": {"notes": ["The formation energy is relative to bcc V, ferromagnetic fcc Ni, fcc Ir and α-Ga.", "The NiGa in the mixture lies 41 meV per atom below a measured form, which is in space group Pm-3m (COD 1523760).", "Its electrons could fill whole bands, but these overlap the next by at least 0.95 eV."]}, "run_times": {"relaxation_and_ground_state": ["The learned potential PET-OMat, first guess at the structure, which DFT may not use (4 atoms): 8 s on 4 vCPUs (Intel Xeon).", "r²SCAN single point, 10 runs: from 7 s (4 atoms, 200 k-points, spin-polarised) to 30 s (8 atoms, 300 k-points, spin-polarised, light settings) on 4 vCPUs (AMD EPYC), summing to 2.8 min.", "r²SCAN single point, 7 runs (spin-polarised): from 16 s (16 atoms, 147 k-points, light settings) to 98 s (16 atoms, 1,152 k-points) on 16 vCPUs (AMD EPYC), summing to 3.9 min.", "r²SCAN relaxation (4 atoms, 800 k-points, spin-polarised, 6 steps): 22 s on 4 vCPUs (AMD EPYC).", "r²SCAN relaxation, 5 runs (spin-polarised, 5 steps): from 19 s (8 atoms, 400 k-points) to 44 s (16 atoms, 216 k-points) on 16 vCPUs (AMD EPYC), summing to 2.4 min.", "r²SCAN single point with band energies (4 atoms, 4,608 k-points, bands at 336 k-points, spin-polarised): 19 s on 16 vCPUs (AMD EPYC).", "r²SCAN single point with density of states (4 atoms, 15×15×15 k-mesh, spin-polarised): 18 s on 16 vCPUs (AMD EPYC).", "r²SCAN+SOC single point with density of states (4 atoms, 15×15×15 k-mesh): 32 s on 16 vCPUs (AMD EPYC).", "Together these used 2.2 vCPU-hours."]}}